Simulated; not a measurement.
{"formula": "Ta3N5", "space_group": "Cmcm", "property": "self-trapping of a carrier as a small polaron", "of": {"carrier": "electron"}, "method": {"name": "r²SCAN supercell at one k-point, searched from several distortions in PBEsol, with the carrier's self-interaction avoided by taking its energy from an orbital of the distorted, neutral cell and its forces from a run with a twentieth of it", "program": "VASP 6.6.1, with our DFT code for the permittivities", "known_error": "In 34 cases in oxides and halides, of which only three were free holes, it agreed with measurement on whether a carrier traps itself."}, "notes": ["A starting distortion around a single atom was calculated for Ta, and for no other element.", "Only a few of the crystal's bonds and sites were distorted, so a trap elsewhere isn't ruled out.", "The values leave out spin–orbit coupling.", "The remaining notes are on the crystal's structure and ground state.", "The gap in r²SCAN is typically 20 to 30% too narrow, by our tests."], "structure": {"cell": {"a": 3.873, "b": 10.26, "c": 10.296}, "sites": [["Ta", "4c", 0, 0.1968, 0.25], ["Ta", "8f", 0, 0.1334, 0.56], ["N", "4c", 0, 0.7631, 0.25], ["N", "8f", 0, 0.047, 0.1188], ["N", "8f", 0, 0.3079, 0.0741]], "relaxed_in": "r²SCAN", "starting_structure": "a measured one from the Crystallography Open Database"}, "values": {"trapping_energy_eV": 0.0}, "ground_state": {"method": "r²SCAN", "program": "our DFT code", "energy_above_hull_meV_per_atom": 0, "magnetic_order": "none"}, "notes_on_the_results": {"notes": ["The supercell has 80 atoms, and its images lie 10.3 Å apart. In that cell, at one mean-value k-point, away from Γ, VASP relaxed three starting distortions with PBEsol, in which none bound the electron, and then the likeliest of them with r²SCAN. In r²SCAN, at that k-point, the undistorted cell's lowest empty orbital is 89% on Ta and 11% on N, counting only what lies within spheres about the atoms, which would miss much of it if it is s-like.", "No self-trapped electron was found. From the likeliest starting structure it spread too far to count as localised in both functionals, even when the forces that it exerts on the atoms were artificially increased. So the trapping energy is given as 0. A large polaron, wider than the cell, isn't ruled out."]}, "run_times": {"this_property": ["Our DFT code, r²SCAN single point (16 atoms, 48 k-points): 7 s on 4 vCPUs (AMD EPYC).", "Our DFT code, r²SCAN DFPT Γ-point phonons, permittivity and Born charges with their ground state (16 atoms, 80 k-points, further k-points of its own for the field's response): 58 s on 16 vCPUs (Intel Xeon).", "pydefect, finite-size charge corrections: 3 s on 4 vCPUs (AMD EPYC)."]}}